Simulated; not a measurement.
{"fragment": "CH2CHCH2", "formula": "C3H5", "face": "Ir(100)", "about": "Part of a network of reactions for the thermal atomic layer deposition of Ir on itself. The slab was cut from the crystal at rev-vdW-DF2's lattice (a = 3.859 Å), and is 7.7 Å thick, with its lowest 60% of atoms held. In rev-vdW-DF2 its surface energy is 22% above that of the lowest face that was tried, (111). In rev-vdW-DF2's tests of this slab with Cl, CO and an adatom, a finer k-mesh than the energies' moved an energy of adsorption by up to 0.009 eV (0.5%), a wider cell (where the site was the same) by 0.02 eV (0.9%), and more held layers by 0.06 eV (3.3%), where the percentages are of those energies' mean size. This face is as it was cut. A real clean Ir(100) takes on a denser, nearly hexagonal top layer, which many adsorbates undo, and which wasn't calculated.", "method": "Plane-wave PAW DFT. rev-vdW-DF2 made the structures and vibrations, from starts that learned potentials proposed, and r²SCAN+rVV10, optB88-vdW and RPBE are single points on those structures. optB88-vdW is close kin to rev-vdW-DF2, so their agreement shows little, and RPBE has no dispersion, so it binds large fragments too weakly. A star marks what is adsorbed. Each fragment is alone in its cell on a clean face, where a film that grows is crowded and rough. Energies are electronic, with no zero-point energy unless they say so. The slab is Ir80, with its lowest 48 atoms held, in a cell of 1.19 nm² by 22.5 Å, with a dipole correction. Its k-mesh is 2×2 shifted for structures and 3×3 shifted for energies, which are extrapolated from a Gaussian smearing of 0.2 eV. Each energy had a search for lower electronic states. rev-vdW-DF2's also tested for a magnet, and the other methods have spin only where it found one. Free molecules and solids were relaxed in rev-vdW-DF2 too, in cells and meshes of their own, and each method has one cutoff for them and the slab. Atoms count as bonded within 1.22 times the sum of their covalent radii plus 0.1 Å, and hollows of different stacking aren't told apart. Wavenumbers are with the slab held still, so by the reduced mass the stretch of a bond to one of its atoms is too low, by up to about half where that atom is much the lighter.", "search": "The learned potential PET-MAD relaxed 112 starts, which were made by docking it at random sites. It then tried 64 changes to the lowest. Another learned potential relaxed 144 more starts. DFT relaxed 5 of the proposed structures.", "known_errors": ["Against 9 binding energies of H, O and small molecules on Ru, Rh and Ir, derived from measurements, the mean absolute error was 0.33 eV (29% of the mean size) in rev-vdW-DF2, 0.49 (43%) in r²SCAN+rVV10, 0.33 (29%) in optB88-vdW and 0.29 (25%) in RPBE. In rev-vdW-DF2, all of them were too strong. RPBE's error is mostly that of NH₃ and two alkanes, which it binds too weakly or not at all. In rev-vdW-DF2, 7 differences between them of over 0.2 eV (0.61 on average) were 25% off, and 100% had the right sign. So rev-vdW-DF2 missed our pass mark (0.2 eV and 25%, with differences under 50% off and 85% right in sign). Trends between faces are barely tested. No measured case had a halogen, a precursor or a large ligand, or was on Mo or a compound.", "A random 75 early fragments were searched again, about three times as hard and from another seed. In rev-vdW-DF2 that found a state over 0.1 eV lower (3% of a mean formation energy) in 6 of them, by at most 0.8 eV. The larger ones among them had had about 50 to 65 starts on PET-MAD, where later ones have 112."], "first_starts_that_became_something_else_on_PET-MAD": {"CH2CCH2* + H*": 3, "CH2CHCH* + H*": 2, "cyclo[CH2CH2CH]*": 1}, "formation_energy_eV": {"reaction": "3 CH4(g) → CH2CHCH2* + 3.5 H2(g)", "rev-vdW-DF2": 1.23, "r²SCAN+rVV10": 1.33, "optB88-vdW": 1.27, "RPBE": 2.48, "range": "1.25 eV, 79% of their mean size (0.10 eV without RPBE)", "signs": "agree"}, "in_rev-vdW-DF2": {"bonded": "C to 1 Ir (×3)", "bonds_to_the_slab_Å": {"C1–Ir(s)": [2.15], "C4–Ir(s)": [2.18], "C6–Ir(s)": [2.15]}, "own_bonds_Å": {"C1–H2": 1.1, "C1–H3": 1.1, "C1–C4": 1.49, "C4–H5": 1.1, "C4–C6": 1.49, "C6–H7": 1.1, "C6–H8": 1.1}, "bader_charge_e": -0.13, "bader_charges_e": {"C1": -0.12, "H2": 0.04, "H3": 0.03, "C4": -0.09, "H5": 0.05, "C6": -0.12, "H7": 0.03, "H8": 0.04}, "work_function_eV": {"clean": 5.81, "with_it": 5.26}, "d_band_centre_of_the_bonded_atoms_when_clean_eV": -2.02, "largest_move_of_a_slab_atom_Å": 0.06, "wavenumbers_cm-1": "131 137 155 389 424 465 538 658 706 811 900 979 990 1030 1077 1141 1278 1374 1393 2939 2942 2962 3018 3020", "poses_and_their_eV_above_it_on_the_structures_mesh": [["C to 1 Ir (×3)", 0.0], ["C to 1 Ir (×2)", 0.04], ["C to 2 Ir (×3); H to 1 Ir (×2)", 0.24]], "structure_Å": "C1 0.00 0.00 2.09; H2 0.19 -0.98 2.55; H3 0.65 0.77 2.52; C4 -1.44 0.37 2.05; H5 -2.11 -0.30 2.62; C6 -1.81 1.81 2.09; H7 -1.03 2.46 2.52; H8 -2.79 1.99 2.55; Ir(s) 0.67 -0.22 0.06; Ir(s) -2.03 -0.22 0.03; Ir(s) -2.03 2.48 0.06"}, "run_times": ["a search for a fragment's poses with the learned potential PET-MAD (88 atoms): 517 s on 16 vCPUs (AMD EPYC).", "relaxations with a learned potential, and not DFT (88 atoms): 16 s on one shared H100.", "rev-vdW-DF2 relaxation of a slab, 6 runs (80 to 88 atoms): 58 to 519 s each on 16 vCPUs (AMD EPYC, Intel Xeon).", "rev-vdW-DF2 single point on a slab, with a search for lower electronic states, 4 runs (80 to 88 atoms): 42 to 1,294 s each on 16 vCPUs (AMD EPYC, Intel Xeon).", "r²SCAN+rVV10 single point on a slab, with a search for lower electronic states, 2 runs (80 to 88 atoms): 184 to 497 s each on 16 vCPUs (AMD EPYC, Intel Xeon).", "optB88-vdW single point on a slab, with a search for lower electronic states, 2 runs (80 to 88 atoms): 54 to 99 s each on 16 vCPUs (AMD EPYC, Intel Xeon).", "RPBE single point on a slab, with a search for lower electronic states, 2 runs (80 to 88 atoms): 56 to 84 s each on 16 vCPUs (AMD EPYC, Intel Xeon).", "rev-vdW-DF2 force constants of an adsorbate by finite differences in the DFT code, 2 runs (88 atoms): 449 to 784 s each on 16 vCPUs (AMD EPYC)."]}